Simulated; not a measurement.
{"film": "amorphous In–Zn oxide (In:Zn = 1:5)", "defect": "two H in an oxygen vacancy", "method": "Plane-wave PAW DFT in VASP 6.6.1, with the potentials In_d, Ga_d_GW, Zn, O and H, at 450 eV, in a periodic amorphous cell of about 72 metal atoms, made self-consistent at the one k-point (¼, ¼, ¼). Each run begins with a rough one in PBEsol, which in a charged cell gives a BRMIX warning, as it starts from neutral atoms. Every run is a single point at a structure that r²SCAN relaxed in our DFT code, in a cell that a learned potential had quenched. A defect's structure is a minimum from a search about one site. It needn't be the lowest there, nor its charge the stable one. The cell has one defect for about 100 O, and a uniform background cancels any charge. Its O are matched to the perfect film's by the least movement, which also names any vacant site, and a distance from the defect is from the nearest of that site and its H. r²SCAN and LAK are meta-GGAs, and HSE06 is a screened hybrid. A shift is a core electron's binding energy, as XPS sees it, less its element's mean in the perfect cell. An initial-state shift has no hole, and is that of the depth of r²SCAN's 1s level, for the metals too. A shift with the hole comes from the cost in total energy of taking an electron from one atom's O 1s, In 3d, Ga 2p or Zn 2p shell and out of the cell, while the valence electrons relax, without spin, and the atoms and the other core electrons are held. That cost less the 1s level's depth is set against its mean over eight O, or two atoms of that metal, drawn at random from the perfect cell, and the difference is added to the initial-state shift. A defect's cell is aligned with the perfect one on the levels of the half of the atoms that lie furthest from the defect. The atoms described are any hydroxyl's O, the nearest metal to any H on metal and, where electrons are trapped, the nearby metal or pair of metals whose spheres gain most s electrons in r²SCAN. Beside an H, those must also match the metals that hold the electrons in our DFT code. If that leaves no O or no metal, the most changed one is added, which is that within 4 Å whose 1s level the defect moves most, up or down. In, Ga and Zn count as bonded to O within 2.65, 2.35 and 2.5 Å, and to H within 2.45, 2.2 and 2.25, and H to O within 1.3.", "film's_making": "The film is modelled by 6 cubic, periodic and stoichiometric cells of 150 atoms, with no surface and no hydrogen of their own. A learned potential cooled each from a melt, at 30 K/ps from 1,900 to 700 K, at no pressure. Most compositions were cooled more slowly, but those like this one then tend to crystallise. 2 more of this film's cells were dropped for beginning to crystallise. r²SCAN relaxed the cells to zero pressure, though a cube keeps a shear stress of about 1 GPa, and aged them: it put a vacancy (neutral, and +2) or a proton at each O, or a hydride beside each metal atom, relaxed, undid that and relaxed again, and kept any form that was over 0.04 eV lower with no O–O or metal–metal bond. A wider search can still find lower ones. A sputtered or ALD film isn't made so, and its structure may differ.", "known_errors": "An initial-state shift can have the wrong sign beside a defect: in our first 450 or so defects, r²SCAN's hole added 0.4 to 1.0 eV at a hydroxyl, and took 0.3 to 1.0 eV from a metal with trapped electrons, 0.2 ± 0.1 from a hydride's metal and 0.1 ± 0.2 from an O beside a vacancy. Beside a charged defect that was alone, with no free carriers, the shifts would be roughly 0.2 eV higher for each positive charge and lower for each negative one, which can be 100% of them, and that isn't added. The few drawn atoms leave the zero of the shifts with a hole unsure by about 0.04 eV, or 8% of a shift of 0.5 eV. In five defects' cells, a cutoff of 600 eV or four k-points moved r²SCAN's shifts by at most 0.01 eV, or 2% of their mean size. Between gases, such shifts were within about 5% of those of PySCF with all electrons, though each metal had only two or three gases. No larger cell was tried, and no second code has repeated a film.", "lab_check": "Against hydroxyls' measured O 1s shifts in eight crystalline hydroxides and oxyhydroxides, r²SCAN's were 14% (0.16 eV) off on average, mostly too small, which passes our bar of 25%. LAK's and HSE06's were 12% off. In amorphous InGaZnO₄, ZnGa₂O₄ and ZnAl₂O₄, seven separations of O 1s from a metal's line, less the same in that metal's own oxide, were 92% (0.23 eV) off in r²SCAN, which misses that bar, though the sources themselves scatter by 0.1 to 0.3 eV. The shifts of metal–metal bonds in GaSe and InSe had the right sign and were 33% too small, but are too few for a test. No shift at a vacancy or a hydride was checked.", "series": "XPS shifts: pairs of H in oxygen vacancies in amorphous In–Zn oxide (In:Zn = 1:5)", "cell": {"name": "cell 1, site 141", "atoms_with_no_defect": "In12 Zn60 O78", "side_Å": 12.31, "film's_density_g/cm³": 5.92}, "charge": "+2", "hydrogen_is": "one H on metal and a hydroxyl", "metals_about_the_vacant_site_in_the_perfect_film": "In3", "atoms_within_4_Å_of_the_defect_or_described_below,_by_their_numbers_in_this_cell,_xyz_in_Å": "the vacant site: 1.97 1.91 0.15; H 149: 0.00 0.00 0.00; H 150: 1.26 1.25 0.39; O 137: -0.50 -0.50 -0.66; In 2: 0.04 2.21 1.22; O 112: 2.80 3.63 0.20; In 7: 3.77 2.19 1.18; Zn 24: 1.07 -1.60 -1.45; Zn 14: -2.18 -1.32 0.25; O 133: -1.19 0.72 2.19; In 5: -1.17 1.18 -2.08; O 115: -1.45 2.39 -0.43; O 123: 3.31 0.60 2.30; In 6: 2.88 1.13 -2.47; Zn 38: -0.39 -1.29 2.62; O 132: 0.79 1.64 -2.66; O 140: 0.78 2.33 3.25; O 101: 2.77 -0.70 -1.55; O 111: -1.32 -2.59 1.46; O 91: 3.02 3.33 -2.65; O 110: -0.18 4.36 1.03; O 134: 1.48 -3.07 -0.18; Zn 21: 3.68 4.60 -1.27; In 10: 1.74 5.37 1.00; Zn 63: 2.30 1.17 3.85; Zn 19: 1.11 3.64 -2.99; O 108: 0.00 -2.46 -2.87; O 122: 5.64 1.06 0.72; O 121: -2.31 -0.20 -3.05; O 89: 1.22 -2.39 2.78; Zn 52: -3.05 1.13 2.14; O 109: -3.70 -0.48 1.13; Zn 25: -1.01 4.30 -0.74; Zn 16: -0.12 -3.91 0.60; O 147: -2.94 -2.41 -1.18", "about_this_form": ["The perfect film here is a lower form of the cell, to which the search for this defect led, though the drawn atoms are the first form's."], "atoms": [{"line": "O 1s of atom 137", "is": "a hydroxyl's O", "neighbours_(and_how_many_O_each_metal_has)": "Zn at 2.07 Å (4 O), Zn at 2.08 Å (4 O), In at 2.30 Å (5 O); H at 0.973 Å", "from_the_defect_Å": 0.97, "in_the_perfect_film": "Zn at 1.93 Å (4 O), Zn at 1.94 Å (4 O), In at 2.12 Å (5 O)", "moved_from_there_Å": 0.13, "initial-state_shift_in_r²SCAN_eV": 1.13, "of_which_the_change_from_the_perfect_film_eV": 1.63, "shift_with_the_hole_eV": {"r²SCAN": 1.77, "LAK": 1.93, "HSE06": 1.82}}, {"line": "In 3d of atom 2", "is": "the nearest metal to an H on metal", "neighbours": "O at 2.16, 2.17, 2.17 and 2.23 Å; H at 1.76 Å; nearest metal Zn at 3.05 Å", "from_the_defect_Å": 1.76, "in_the_perfect_film": "O at 2.09, 2.14, 2.17, 2.21 and 2.26 Å; nearest metal Zn at 3.06 Å", "moved_from_there_Å": 0.24, "initial-state_shift_in_r²SCAN_eV": 0.25, "of_which_the_change_from_the_perfect_film_eV": -0.01, "shift_with_the_hole_eV": {"r²SCAN": 0.15, "LAK": 0.12, "HSE06": 0.15}}], "other_atoms_within_4_Å": {"columns": "the atom (and its neighbours), its distance from the defect in Å, its initial-state shift in r²SCAN, and the change in that from the perfect film, in eV", "rows": ["O 112 (In2Zn, was In2Zn2) 1.91 0.00 0.03", "In 7 (4 O, was 5 O) 2.10 0.48 0.42", "Zn 24 (4 O) 2.41 0.09 0.42", "Zn 14 (4 O) 2.56 -0.05 0.37", "O 133 (InZn3) 2.60 0.24 -0.03", "In 5 (5 O) 2.66 0.12 0.25", "O 115 (In2Zn2) 2.83 0.33 0.24", "O 123 (InZn2) 2.85 -0.10 0.48", "In 6 (5 O) 2.88 0.13 0.19", "Zn 38 (4 O) 2.95 0.25 0.11", "O 132 (In2Zn2) 3.06 0.18 0.15", "O 140 (InZn3) 3.10 0.30 0.01", "O 101 (In2Zn) 3.14 0.06 0.39", "O 111 (Zn4) 3.25 0.22 0.15", "O 91 (InZn3) 3.31 0.22 -0.09", "O 110 (In2Zn2) 3.37 0.54 0.20", "O 134 (Zn4) 3.41 0.25 0.09", "Zn 21 (5 O, was 4 O) 3.49 -0.08 -0.11", "In 10 (5 O) 3.56 -0.27 -0.15", "Zn 63 (4 O) 3.62 -0.22 0.07", "Zn 19 (4 O) 3.69 0.34 0.12", "O 108 (Zn4) 3.78 0.31 0.17", "O 122 (InZn4) 3.81 0.62 0.26", "O 121 (In2Zn2) 3.83 -0.41 -0.15", "O 89 (InZn3) 3.86 -0.01 -0.04", "Zn 52 (4 O) 3.89 0.18 0.15", "O 109 (Zn4) 3.90 0.14 0.18", "Zn 25 (4 O) 3.92 0.82 0.24", "Zn 16 (4 O) 3.96 -0.23 0.04", "O 147 (Zn4) 3.98 0.08 0.10"]}, "initial-state_shifts_in_r²SCAN_of_the_cell's_76_O_other_than_a_hydroxyl's": {"mean_change_from_the_perfect_film_of_the_17_within_4_Å_eV": 0.13, "greatest_eV": {"here": 0.87, "at_the_same_sites_in_the_perfect_film": 0.77}, "number_over_+0.8_eV": {"here": 1, "at_the_same_sites_in_the_perfect_film": 0}}, "rough_addition_to_the_shifts_beside_the_defect_if_it_were_alone,_with_no_background_or_free_carriers,_as_a_point_charge_in_the_film's_calculated_static_permittivity_eV": 0.45, "mean_seconds_for_one_hole_on_16_vCPUs,_with_the_last_two_starting_from_r²SCAN's_orbitals": {"the start in PBEsol": 204, "r²SCAN": 329, "LAK": 410, "HSE06": 2272}, "run_times": ["r²SCAN ground state, with core levels and field gradients, in VASP, 2 runs (150 to 151 atoms): 326 to 369 s each on 16 vCPUs (AMD EPYC).", "single points with a core hole in r²SCAN, then LAK, then HSE06, in VASP, 2 runs (151 atoms): 2,719 to 3,715 s each on 16 vCPUs (AMD EPYC, Intel Xeon).", "LAK ground state, with core levels and field gradients, in VASP (151 atoms): 457 s on 16 vCPUs (Intel Xeon).", "HSE06 ground state, with core levels and field gradients, in VASP (151 atoms): 2,867 s on 16 vCPUs (AMD EPYC)."]}